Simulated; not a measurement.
{"formula": "ZrRhIrIn", "space_group": "I-4m2", "property": "Bader charges", "method": {"name": "r²SCAN, with Bader's analysis of the density", "program": "our DFT code", "known_error": "In our tests on over 100 crystals, our DFT code's and VASP's mean charges of an element differed by 0.01 e in the median, and by about 0.3 e at most, in perchlorates, where our DFT code's match a calculation with all the electrons."}, "notes": ["A Bader charge is not an oxidation state: in a salt it's usually smaller, and in an alloy it also counts how the atoms share the space.", "Our own script averages the atoms' charges, and gives any maximum of the density on a bond between two like atoms of a non-metal or metalloid to those atoms.", "Electrons between the atoms, as in an electride, count as an atom's unless the density has a maximum there.", "The values leave out spin–orbit coupling."], "structure": {"cell": {"a": 4.355, "c": 7.164}, "sites": [["Zr", "2a", 0, 0, 0], ["Rh", "2c", 0, 0.5, 0.25], ["Ir", "2d", 0, 0.5, 0.75], ["In", "2b", 0, 0, 0.5]], "relaxed_in": "r²SCAN", "starting_structure": "a calculated one from the Open Quantum Materials Database"}, "values": {"mean_charges_e": {"Zr": 1.75, "Rh": -0.85, "Ir": -1.42, "In": 0.53}, "mean_basin_volumes_Å3": {"Zr": 12.4, "Rh": 18.5, "Ir": 21.8, "In": 15.2}}, "ground_state": {"method": "r²SCAN", "program": "our DFT code", "energy_above_hull_meV_per_atom": 0, "magnetic_order": "none"}, "run_times": {"this_property": ["Our DFT code, r²SCAN single point with Bader charges (4 atoms, 15×15×15 k-mesh): 30 s on 4 vCPUs (AMD EPYC)."]}}